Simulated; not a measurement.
{"formula": "SrBi6O4(PO4)4", "space_group": "P-1", "property": "point defect", "of": {"defect": "Bi on Sr's site"}, "method": {"name": "HSE06 supercell at one k-point, with the atoms held where r²SCAN left them after a search in PBEsol, and corrected for its size", "program": "VASP 6.6.1, with our DFT code for the band gap and the permittivities, and pydefect 0.10.1 for the correction", "known_error": "This sort of defect wasn't checked systematically, but donors' levels deeper than 0.1 eV were 0.3 eV from measured ones on average, and anion vacancies' 0.5 eV."}, "notes": ["Charges from +3 to −1 were calculated, in a supercell of 93 atoms whose images lie 10.1 Å apart. There, at one mean-value k-point, away from Γ, VASP relaxed 18 defect structures with PBEsol, and then, with r²SCAN, the best at each charge that the defect held. A relaxation stops, often at its first step in the second functional, once it is predicted to gain under 4 meV more in the first or 8 meV in the second, and that gain is counted. One that runs out of steps may have up to 50 meV left. The size correction (after Kumagai and Oba) uses a static permittivity of 17 to 58 by axis.", "Only the nearest neighbours are listed, so longer bonds may be left out.", "In such a compound of Bi, HSE06's gap may be too wide as well as too narrow, and the levels' depths err with it.", "The remaining notes are on the crystal's structure and ground state.", "With spin–orbit coupling a gap in r²SCAN is usually too narrow, so it needn't be nearer the real one than the gap without."], "structure": {"cell": {"a": 6.979, "b": 7.625, "c": 9.215, "alpha": 107.25, "beta": 93.22, "gamma": 112.18}, "sites": [["Sr", "1a", 0, 0, 0], ["Bi", "2i", 0.1941, 0.6954, 0.6731], ["Bi", "2i", 0.3322, 0.1262, 0.5102], ["Bi", "2i", 0.4352, 0.7892, 0.0837], ["P", "2i", 0.0475, 0.2684, 0.7581], ["P", "2i", 0.3456, 0.3982, 0.2576], ["O", "2i", 0.0477, 0.7891, 0.4142], ["O", "2i", 0.1228, 0.8269, 0.1556], ["O", "2i", 0.1288, 0.261, 0.2782], ["O", "2i", 0.1493, 0.5005, 0.8333], ["O", "2i", 0.2123, 0.1779, 0.76], ["O", "2i", 0.3226, 0.9057, 0.9011], ["O", "2i", 0.353, 0.3261, 0.0844], ["O", "2i", 0.3737, 0.6196, 0.314], ["O", "2i", 0.4449, 0.9702, 0.6343], ["O", "2i", 0.4805, 0.6218, 0.6457]], "relaxed_in": "r²SCAN", "starting_structure": "a measured one from the Crystallography Open Database"}, "values": {"host_band_gap_eV": 4.93, "stable_charges": [1, -1], "transition_levels": [{"charges": "+1/-1", "above_valence_band_eV": 3.97, "below_conduction_band_eV": 0.96}]}, "ground_state": {"method": "r²SCAN", "program": "our DFT code", "energy_above_hull_meV_per_atom": 0, "magnetic_order": "none"}, "notes_on_the_results": {"notes": ["VASP then ran HSE06 on four of the defect's structures and on the perfect cell, with the atoms held. Those are the states that were stable in r²SCAN or might become so, and the hybrid hasn't tested any other charge. The valence-band top is the perfect cell's highest level, moved by r²SCAN's step from its k-point to the true top, and the gap of 4.9 eV is HSE06's by our DFT code. These values leave out spin–orbit coupling, which narrows the ground state's gap by 0.55 eV.", "As the Fermi level rises through the gap, the defect's charge goes from +1 to −1. (+1/−1) lies 3.97 eV above the valence-band top and 0.96 eV below the conduction-band bottom. It takes more than one electron at once (negative U), and there the charge 0 lies 0.21 eV higher.", "Counting from the valence-band top, the study from r²SCAN's energies, in the same gap, has (+1/0) at 3.79 eV; (0/−1) unsettled at 4.24 eV. That study's energy at a charge of 0 isn't plain r²SCAN's, whose self-interaction tends to spread a carrier. The trapped electron's energy is taken from its orbital, as calculated in the same structure without that carrier.", "At a charge of +1, it has 8 O at 2.38 to 2.88 Å, where Sr had 8 O at 2.52 to 2.74 Å. At a charge of −1, it has 7 O at 2.15 to 2.77 Å, where Sr had 8 O at 2.52 to 2.74 Å (of which 1 O is now 3.00 Å away).", "With self-interaction taken out, the study in r²SCAN traps an electron 1.15 eV from the conduction-band bottom, at a charge of 0. Methods can differ by half an eV or more on such a carrier, even on one structure.", "The remaining notes are on the crystal's structure and ground state.", "Without spin–orbit coupling, a wide gap in r²SCAN of an oxide of Bi is typically within about 10% of the measured edge of absorption."]}, "run_times": {"this_property": ["Our DFT code, r²SCAN single point (31 atoms, 24 k-points): 7 s on 16 vCPUs (AMD EPYC).", "Our DFT code, HSE06 single point with band energies (31 atoms, 18 k-points, bands at 4 k-points): 3.6 min on 16 vCPUs (AMD EPYC).", "Our DFT code, r²SCAN single point with band energies (31 atoms, 60 k-points, bands at 4 k-points): 19 s on 16 vCPUs (AMD EPYC).", "Our DFT code, r²SCAN DFPT Γ-point phonons, permittivity and Born charges with their ground state (31 atoms, 24 k-points, further k-points of its own for the field's response): 2.0 min on 16 vCPUs (AMD EPYC).", "pydefect, finite-size charge corrections, 28 runs: 2 to 5 s each on 4 vCPUs, summing to 76 s.", "Its runs, timed or not, include those on the perfect crystal, and the semilocal search for the defect's structures."]}}